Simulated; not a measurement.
{"formula": "Hf2Co2Sn", "space_group": "Cmmm", "property": "Mössbauer parameters", "of": {"nucleus": "119Sn"}, "method": {"name": "r²SCAN", "program": "dft", "known_error": "In our tests its isomer shifts missed 27 measured ones by 0.12 mm/s on average, and its splittings were typically a quarter off, and too large for tin(II)."}, "notes": ["The parameters are for atoms at rest. Velocities are for the γ ray of 23.87 keV. The splitting has the sign of eQVzz, for the excited level's tabulated quadrupole moment Q of −132 mb (Stone, IAEA, INDC(NDS)-0833, 2021).", "The hyperfine field rests on the calculated magnetic order, leaves out its orbital and dipolar parts, and isn't given as a value. At Sb in Pd₂MnSb it was 15% too large (Phys. Rev. C 13, OSTI 7362589).", "The isomer shift is against CaSnO₃ or SnO₂, from the density at the nucleus by a straight line that is fitted to the measured shifts of 27 sites. How well it ranks similar crystals hasn't been tested.", "Spin–orbit coupling is left out, which can move the gradients at and beside Hf and Sn. In our tests it moved some heavy elements' by next to nothing, and Bi's in Bi₂Se₃ by over half.", "The gradients are those of the magnetic state, whose order, uneven filling of the orbitals or slight distortion can give a site a gradient or an asymmetry that the structure's symmetry forbids.", "The remaining notes are on the crystal's structure and ground state.", "r²SCAN puts the magnetic metals Cr, Fe and Co too low in energy beside many of their compounds, so one that has been made can seem unstable, most of all where that element is among its competing phases.", "r²SCAN can give a metal moments that are too large, or that the real one lacks, and can choose the wrong order."], "values": {"sites": {"Sn": {"isomer_shift_mm_per_s": 1.75, "quadrupole_splitting_mm_per_s": 1.97, "Vzz_1e21_V_per_m2": -22.2, "asymmetry": 0.66, "Vzz_axis": "along b (towards a neighbouring Co)", "contact_hyperfine_field_T": null}}}, "structure": {"cell": {"a": 4.063, "b": 13.343, "c": 3.202}, "sites": [["Hf", "4i", 0, 0.1499, 0], ["Co", "4j", 0, 0.3096, 0.5], ["Sn", "2c", 0.5, 0, 0.5]], "relaxed_in": "r²SCAN", "starting_structure": "a calculated one from the Alexandria database"}, "ground_state": {"method": "r²SCAN", "program": "dft", "energy_above_hull_meV_per_atom": 65, "magnetic_order": "antiferromagnetic"}, "notes_on_the_results": {"notes": ["At Sn the calculation gives a contact hyperfine field of size 5.2 T.", "By Löwdin's projections, Sn's valence shell holds 1.39 s and 3.06 p electrons, of which the p orbital along the axis of Vzz holds 1.13 electrons, and the two across it 0.97 each on average. These counts move charge from anions to cations, so they compare only between sites with like neighbours, and to about 0.03 electron. In our tests an imbalance of under 0.2 electron followed the gradient poorly. In a few test crystals an s electron was worth about +3.6 mm/s of shift, and a p electron −0.4.", "The remaining notes are on the crystal's structure and ground state.", "Another structure of this formula, one built by analogy in space group P4/mbm, lies 31 meV per atom below the crystal."]}, "run_times": {"this_property": ["r²SCAN single point with electric field gradients, 2 runs (10 atoms, spin-polarised): 61 s (1,080 k-points) and 1.8 min (2,310 k-points) on 16 vCPUs (AMD EPYC).", "r²SCAN single point (10 atoms, 540 k-points, spin-polarised): 40 s on 16 vCPUs (AMD EPYC).", "Together these used 55 vCPU-minutes."]}}